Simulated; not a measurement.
{"formula": "SrGe(PO4)2", "space_group": "C2/c", "property": "elastic stiffness", "method": {"name": "r²SCAN, from the stresses under strains of about 1% with the atoms relaxed, at 0 K", "program": "dft", "known_error": "In our tests of r²SCAN on semiconductors and insulators without moments, the bulk modulus was typically 6% from the measured one (167 crystals), and the shear modulus 4%, mostly too high (57)."}, "notes": ["The constants are the independent ones, in Voigt's notation, with x along a and y in the plane of a and b.", "The first three moduli are a polycrystal's, as Hill's means of Reuss's and Voigt's bounds, and they give the sound speeds and the Debye temperature. The hydrostatic bulk modulus is a single crystal's, in the limit of zero pressure. The minimum conductivity is Cahill's estimate of what vibrations alone would carry in the same solid fully disordered, at high temperature, and isn't the crystal's.", "An elastically stable crystal can still have unstable vibrations.", "The remaining notes are on the crystal's structure and ground state.", "The gap in r²SCAN is typically 20 to 30% too narrow, by our tests."], "values": {"bulk_modulus_GPa": 85.9, "shear_modulus_GPa": 57.2, "young_modulus_GPa": 140, "poisson_ratio": 0.23, "elastically_stable": true, "elastic_constants_GPa": {"C11": 105, "C12": 56.8, "C13": 28.5, "C22": 265, "C23": 82.0, "C33": 172, "C44": 75.7, "C55": 45.1, "C66": 57.0, "C15": 17.2, "C25": -1.3, "C35": 5.2, "C46": 5.2}, "density_g_per_cm3": 3.95, "hydrostatic_bulk_modulus_GPa": 74.4, "bulk_modulus_bounds_GPa": [74.4, 97.4], "shear_modulus_bounds_GPa": [53.8, 60.5], "universal_anisotropy_index": 0.93, "bulk_over_shear_modulus": 1.5, "young_moduli_along_x_y_z_GPa": [86.0, 204, 145], "linear_compressibilities_along_x_y_z_per_TPa": [8.63, 0.6, 4.22], "longitudinal_sound_speed_km_per_s": 6.41, "transverse_sound_speed_km_per_s": 3.8, "mean_sound_speed_km_per_s": 4.21, "debye_temperature_K": 544, "minimum_lattice_thermal_conductivity_W_per_m_K": 1.5}, "structure": {"cell": {"a": 16.241, "b": 5.077, "c": 7.898, "beta": 115.28}, "sites": [["Sr", "4e", 0, 0.6979, 0.25], ["Ge", "4c", 0.25, 0.25, 0], ["P", "8f", 0.1473, 0.2411, 0.263], ["O", "8f", 0.0524, 0.2731, 0.1097], ["O", "8f", 0.1505, 0.0219, 0.8683], ["O", "8f", 0.1645, 0.4723, 0.404], ["O", "8f", 0.2252, 0.2345, 0.2043]], "relaxed_in": "r²SCAN", "starting_structure": "a measured one from the Crystallography Open Database"}, "ground_state": {"method": "r²SCAN", "program": "dft", "energy_above_hull_meV_per_atom": 0, "magnetic_order": "none"}, "run_times": {"this_property": ["r²SCAN relaxation in a fixed cell for the elastic constants, 9 runs (24 atoms, 72 k-points): from 13 s (2 steps) to 34 s (6 steps) on 16 vCPUs (AMD EPYC), summing to 3.5 min."]}}